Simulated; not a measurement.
{"formula": "PtZn4", "space_group": "I4/m", "property": "relaxed structure and formation energy", "method": {"name": "r²SCAN", "program": "our DFT code", "known_error": "On alloys and other crystals with few anions or none in our tests, it missed measured formation enthalpies by 0.05 eV per atom and volumes by 1.5% on average. Its competing phases and elements may have used one too. Put on one zero, their energies agreed within 0.13 meV per atom in nine of ten, but about one magnetic run in fifty ended in another state."}, "notes": ["A learned potential took the relaxation's first steps, and DFT finished it. No distortion of lower symmetry was looked for, except any that an order of spins or orbitals brings, so the crystal may be unstable against one.", "The values with spin–orbit coupling rest on a further run, with no atom moved. All the others leave it out. In our tests on six compounds, our DFT code and VASP differed by 0.01 eV per atom on average in the coupling's effect on the formation energy.", "The hull is built from a list of measured and predicted phases of these elements, in the same method. Most of those were relaxed by a learned potential and then loosely by DFT, which in a few left the potential's cell as it was.", "In our tests the cohesive energies of 22 transition metals missed by 0.4 eV per atom on average, and a compound carries its elements' errors in proportion.", "The states at the Fermi level are averaged over about 0.1 eV.", "The formation energy is relative to fcc Pt and hcp Zn."], "structure": {"cell": {"a": 6.088, "c": 3.769}, "sites": [["Pt", "2a", 0, 0, 0], ["Zn", "8h", 0.2016, 0.398, 0]], "relaxed_in": "r²SCAN", "before_relaxation": {"source": "a calculated one from the Alexandria database", "space_group": "I4/m", "cell": {"a": 6.169, "c": 3.825}, "sites": [["Pt", "2a", 0, 0, 0], ["Zn", "8h", 0.2022, 0.3975, 0]]}}, "values": {"formation_energy_eV_per_atom": -0.346, "energy_above_hull_meV_per_atom": 25, "cohesive_energy_eV_per_atom": 2.66, "band_gap_eV": 0.0, "states_at_fermi_level_per_eV_per_atom": 0.21, "unenhanced_sommerfeld_coefficient_mJ_per_K2_per_mol_of_atoms": 0.49, "density_g_per_cm3": 10.86, "volume_Å3_per_atom": 13.97, "magnetic_order": "none", "formation_energy_with_spin_orbit_eV_per_atom": -0.333, "band_gap_with_spin_orbit_eV": 0.0, "states_at_fermi_level_with_spin_orbit_per_eV_per_atom": 0.22, "dimensions_of_bonding": 3, "is_polar": false, "nearest_neighbours_Å": {"Zn–Zn": 2.67, "Pt–Zn": 2.69}, "neighbours": {"Pt": "12 Zn (8 at 2.69 and 4 at 2.72 Å) [cuboctahedron]", "Zn": "9 Zn (2 at 2.67, 6 at 2.71 and 1 at 2.75 Å) and 3 Pt (2 at 2.69 and 1 at 2.72 Å) [cuboctahedron]"}, "shortest_distances_of_other_pairs_Å": {"Pt–Pt": 3.77}, "lowest_mixture_of_other_formulas": [{"formula": "Pt2Zn11", "space_group": "I-43m", "share_of_atoms": 0.52, "formation_energy_eV_per_atom": -0.306, "structure_is_by_analogy": true}, {"formula": "PtZn3", "space_group": "I4/mmm", "share_of_atoms": 0.48, "formation_energy_eV_per_atom": -0.441, "structure_is_from": "the Materials Project"}], "energy_above_that_mixture_meV_per_atom": 25}, "notes_on_the_results": {"notes": ["Learned potentials relaxed some other structures of this formula and put them higher, and DFT didn't calculate them. The nearest is in space group Im-3m, and is estimated to lie about 70 meV per atom higher.", "The relaxed crystal is itself among the listed phases, one from Alexandria.", "No lower state came from starting with parallel spins."]}, "run_times": {"relaxation_and_ground_state": ["The learned potential PET-MAD, first guess at the structure, which DFT may not use (5 atoms): 11 s on 4 vCPUs (AMD EPYC).", "Our DFT code, r²SCAN single point, 5 runs (5 atoms): from 7 s (160 k-points, spin-polarised) to 11 s (1,296 k-points) on 4 vCPUs (AMD EPYC), summing to 46 s.", "Our DFT code, r²SCAN relaxation (5 atoms, 648 k-points, 6 steps): 17 s on 4 vCPUs (AMD EPYC).", "Our DFT code, r²SCAN single point with band energies (5 atoms, 768 k-points, bands at 411 k-points): 24 s on 4 vCPUs (AMD EPYC).", "Our DFT code, r²SCAN single point with density of states (5 atoms, 360 k-points, 2,880-point k-mesh for the density of states): 12 s on 4 vCPUs (AMD EPYC).", "Our DFT code, r²SCAN+SOC single point with density of states (5 atoms, 360 k-points, 2,880-point k-mesh for the density of states): 17 s on 16 vCPUs (AMD EPYC).", "Together these used 12 vCPU-minutes."]}}